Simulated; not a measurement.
{"formula": "Cs2KAsBr6", "space_group": "Fm-3m", "property": "relaxed structure and formation energy", "method": {"name": "r²SCAN+rVV10", "program": "dft"}, "notes": ["A learned potential took the relaxation's first steps, and DFT finished it. No distortion of lower symmetry was looked for, except any that an order of spins or orbitals brings, so the crystal may be unstable against one.", "The hull is built from a list of measured and predicted phases of these elements, in the same method. Most of those were relaxed by a learned potential and then loosely by DFT, which in a few left the potential's cell as it was.", "The formation energy is relative to bcc Cs, bcc K, grey As and solid Br₂.", "Our list of phases has no other structure of this formula, so none was compared.", "The relaxed crystal is itself among the listed phases, one from the Materials Project.", "The gap of a halide in r²SCAN+rVV10 is typically 25 to 35% too narrow, by our tests."], "structure": {"cell": {"a": 11.369}, "sites": [["Cs", "8c", 0.25, 0.25, 0.25], ["K", "4a", 0, 0, 0], ["As", "4b", 0.5, 0.5, 0.5], ["Br", "24e", 0.2683, 0, 0]], "relaxed_in": "r²SCAN+rVV10", "before_relaxation": {"source": "a calculated one from the Materials Project", "space_group": "Fm-3m", "cell": {"a": 11.686}, "sites": [["Cs", "8c", 0.25, 0.25, 0.25], ["K", "4a", 0, 0, 0], ["As", "4b", 0.5, 0.5, 0.5], ["Br", "24e", 0.2712, 0, 0]]}}, "values": {"formation_energy_eV_per_atom": -1.422, "energy_above_hull_meV_per_atom": 49, "cohesive_energy_eV_per_atom": 2.87, "band_gap_eV": 3.16, "gap_is_direct": true, "least_direct_gap_eV": 3.16, "density_g_per_cm3": 3.88, "volume_Å3_per_atom": 36.74, "magnetic_order": "none", "dimensions_of_bonding": 3, "is_polar": false, "nearest_neighbours_Å": {"As–Br": 2.63, "K–Br": 3.05, "Cs–Br": 4.03}, "neighbours": {"Cs": "12 Br at 4.03 Å [CsBr₁₂ cuboctahedron]", "K": "6 Br at 3.05 Å [KBr₆ octahedron]", "As": "6 Br at 2.63 Å [AsBr₆ octahedron]", "Br": "1 As at 2.63 Å, 1 K at 3.05 Å and 4 Cs at 4.03 Å"}, "lowest_mixture_of_other_formulas": [{"formula": "Cs3As2Br9", "space_group": "P-3m1", "share_of_atoms": 0.7, "formation_energy_eV_per_atom": -1.241, "structure_is_by_analogy": true}, {"formula": "KBr", "space_group": "Fm-3m", "share_of_atoms": 0.2, "formation_energy_eV_per_atom": -1.979, "structure_is_from": "the Materials Project"}, {"formula": "CsBr", "space_group": "Pm-3m", "share_of_atoms": 0.1, "formation_energy_eV_per_atom": -2.06, "structure_is_from": "the Materials Project"}], "energy_above_that_mixture_meV_per_atom": 49}, "notes_on_the_results": {"notes": ["No moments survive from a start with parallel spins.", "The band gap is direct, at L."], "on_the_method": {"known_error": "On compounds with a large volume per atom in our tests, it missed measured formation enthalpies by 0.06 eV per atom and volumes by 1.7% on average. Its competing phases and elements may have used any of our builds. Put on one zero, their energies agreed within 0.13 meV per atom in nine of ten, but about one magnetic run in fifty ended in another state."}}, "run_times": {"relaxation_and_ground_state": ["The learned potential PET-MAD, first guess at the structure, which DFT may not use (10 atoms): 10 s on 4 vCPUs (Intel Xeon).", "r²SCAN+rVV10 single point (10 atoms, 3×3×3 k-mesh, spin-polarised): 9 s on 4 vCPUs (Intel Xeon).", "r²SCAN+rVV10 relaxation (10 atoms, 3×3×3 k-mesh, 5 steps): 8 s on 16 vCPUs (AMD EPYC).", "r²SCAN+rVV10 relaxation (10 atoms, 5×5×5 k-mesh, 2 steps): 33 s on 4 vCPUs (AMD EPYC 7R43).", "r²SCAN+rVV10 single point with band energies, 3 runs (10 atoms, 3×3×3 k-mesh): from 8 s (bands at 22 k-points) to 13 s (bands at 11 k-points) on 4 vCPUs (Intel Xeon), summing to 32 s.", "Together these used 7.7 vCPU-minutes."]}}